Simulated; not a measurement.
{"formula": "K3AlBi2", "space_group": "Ibam", "property": "relaxed structure and formation energy", "method": {"name": "r²SCAN+rVV10", "program": "our DFT code"}, "notes": ["The values with spin–orbit coupling rest on a further run, with no atom moved. All the others leave it out. In our tests on six compounds, our DFT code and VASP differed by 0.01 eV per atom on average in the coupling's effect on the formation energy.", "The hull is built from a list of measured and predicted phases of these elements, in the same method. Most of those were relaxed by a learned potential and then loosely by DFT, which in a few left the potential's cell as it was.", "Without spin–orbit coupling, which lowers free atoms of Tl, Pb, Bi and Po, the cohesive energy is too high.", "A label such as K1 counts that element's sites, in the structure's order.", "The formation energy is relative to bcc K, fcc Al and rhombohedral Bi.", "Our list of phases has no other structure of this formula, so none was compared.", "Its two gaps alone don't show whether spin–orbit coupling has inverted the bands.", "Without spin–orbit coupling, the gap in r²SCAN+rVV10 of a compound of Pb, Bi or Po can be far wider than the real one, as it is in PbTe and Bi₂Te₃.", "With spin–orbit coupling a gap in r²SCAN+rVV10 is usually too narrow, unless the bands are inverted, so it needn't be nearer the real one than the gap without."], "caution": "Some of these results are doubtful; see the notes after them.", "structure": {"cell": {"a": 8.586, "b": 15.012, "c": 7.276}, "sites": [["K", "4a", 0, 0, 0.25], ["K", "8j", 0.1935, 0.3246, 0], ["Al", "4b", 0.5, 0, 0.25], ["Bi", "8j", 0.1892, 0.5954, 0]], "relaxed_in": "r²SCAN+rVV10", "before_relaxation": {"source": "a calculated one, made by putting other elements into a structure from the Materials Project or the Crystallography Open Database and relaxing it with the learned potential PET-OMat", "space_group": "Ibam", "cell": {"a": 8.918, "b": 15.175, "c": 7.416}, "sites": [["K", "4a", 0, 0, 0.25], ["K", "8j", 0.1786, 0.3215, 0], ["Al", "4b", 0.5, 0, 0.25], ["Bi", "8j", 0.1898, 0.5922, 0]]}}, "values": {"formation_energy_eV_per_atom": -0.453, "energy_above_hull_meV_per_atom": 0, "cohesive_energy_eV_per_atom": 2.39, "band_gap_eV": 0.63, "gap_is_direct": false, "least_direct_gap_eV": 0.71, "density_g_per_cm3": 3.98, "volume_Å3_per_atom": 39.08, "magnetic_order": "none", "formation_energy_with_spin_orbit_eV_per_atom": -0.438, "band_gap_with_spin_orbit_eV": 0.34, "least_direct_gap_with_spin_orbit_eV": 0.34, "dimensions_of_bonding": 3, "is_polar": false, "nearest_neighbours_Å": {"Al–Bi": 2.83, "K–Bi": 3.5}, "neighbours": {"K1": "4 Bi at 3.53 Å and 6 K (2 at 3.64 and 4 at 4.14 Å)", "K2": "5 Bi at 3.50 to 4.07 Å, 2 Al at 3.61 Å and 4 K (2 at 4.14 and 2 at 4.38 Å)", "Al": "4 Bi at 2.83 Å and 4 K at 3.61 Å", "Bi": "2 Al at 2.83 Å (80° apart) and 6 K at 3.50 to 3.83 Å [1 more K at 4.07 Å]"}, "shortest_distances_of_other_pairs_Å": {"Al–Al": 3.64}, "lowest_mixture_of_other_formulas": [{"formula": "K6AlBi3", "space_group": "P2_1/m", "share_of_atoms": 0.556, "formation_energy_eV_per_atom": -0.493, "structure_is_by_analogy": true}, {"formula": "K3Al2Bi3", "space_group": "Cmcm", "share_of_atoms": 0.444, "formation_energy_eV_per_atom": -0.389, "structure_is_by_analogy": true}], "energy_above_that_mixture_meV_per_atom": -6}, "notes_on_the_results": {"notes": ["DFT reaches this structure both by itself and after a learned potential has taken the relaxation's first steps. No distortion of lower symmetry was looked for, except any that an order of spins or orbitals brings, so the crystal may be unstable against one.", "With a gap as narrow as this crystal's, r²SCAN+rVV10 can put the wrong valley lowest, as it does in Ge.", "The relaxed crystal is itself among the listed phases, one from OQMD.", "No moments survive from a start with parallel spins.", "The band gap is indirect, from the zone-boundary point k = (0, 1, 0) to Γ. The least direct gap lies at Γ. Here k is in the reciprocal axes of the conventional cell."], "on_the_method": {"known_error": "On compounds with a large volume per atom in our tests, it missed measured formation enthalpies by 0.06 eV per atom and volumes by 1.7% on average. Its competing phases and elements may have used any of our builds. Put on one zero, their energies agreed within 0.13 meV per atom in nine of ten, but about one magnetic run in fifty ended in another state."}}, "run_times": {"relaxation_and_ground_state": ["Our DFT code, r²SCAN+rVV10 single point, 3 runs (12 atoms): from 11 s to 12 s (both of those: 3×3×3 k-mesh, spin-polarised) on 4 vCPUs, summing to 34 s.", "Our DFT code, r²SCAN+rVV10 relaxation, 3 runs (12 atoms): from 12 s (3×3×3 k-mesh, 5 steps) to 16 s (48 k-points, 6 steps) on 16 vCPUs, summing to 42 s.", "Our DFT code, r²SCAN+rVV10 single point with band energies (12 atoms, 48 k-points, bands at 66 k-points): 7 s on 16 vCPUs (AMD EPYC).", "Our DFT code, r²SCAN+rVV10 single point with band energies (12 atoms, 48 k-points, bands at 14 k-points): 19 s on 4 vCPUs (Intel Xeon).", "Our DFT code, r²SCAN+rVV10+SOC single point with band energies, 2 runs (12 atoms, 32 k-points): 14 s (with a search for the band edges over many further k-points) and 16 s (bands at 9 k-points) on 16 vCPUs (AMD EPYC).", "Together these used 25 vCPU-minutes."]}}